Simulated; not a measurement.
{"formula": "K2Co(SeO3)2", "space_group": "C2/m", "property": "Bader charges", "method": {"name": "r²SCAN+U (U = 2.3 eV on Co), with Bader's analysis of the density", "program": "our DFT code", "known_error": "In our tests on over 100 crystals, our DFT code's and VASP's mean charges of an element differed by 0.01 e in the median, and by about 0.3 e at most, in perchlorates, where our DFT code's match a calculation with all the electrons."}, "notes": ["A Bader charge is not an oxidation state: in a salt it's usually smaller, and in an alloy it also counts how the atoms share the space.", "Our own script averages the atoms' charges, and gives any maximum of the density on a bond between two like atoms of a non-metal or metalloid to those atoms.", "The remaining notes are on the crystal's structure and ground state.", "In our tests on oxides, the gap in r²SCAN with a U missed measured ones by 0.5 eV on average, and was about as often too wide as too narrow.", "r²SCAN+U can choose the wrong magnetic order, or give one to a crystal that really has none."], "values": {"mean_charges_e": {"K": 0.87, "Co": 1.43, "Se": 1.98, "O": -1.19}, "mean_basin_volumes_Å3": {"K": 18.2, "Co": 9.6, "Se": 13.9, "O": 14.9}}, "structure": {"cell": {"a": 9.587, "b": 5.515, "c": 6.942, "beta": 117.13}, "sites": [["K", "4i", 0.1939, 0, 0.5824], ["Co", "2a", 0, 0, 0], ["Se", "4i", 0.3696, 0, 0.107], ["O", "4i", 0.2496, 0, 0.2266], ["O", "8j", 0.0104, 0.2579, 0.7785]], "relaxed_in": "r²SCAN+U (U = 2.3 eV on Co)", "starting_structure": "a calculated one from the Materials Project"}, "ground_state": {"method": "r²SCAN+U", "program": "our DFT code", "energy_above_hull_meV_per_atom": 0, "magnetic_order": "antiferromagnetic"}, "notes_on_the_results": {"notes": ["The remaining notes are on the crystal's structure and ground state.", "The crystal's structure is within 0.1 Å of space group R-3m."]}, "run_times": {"this_property": ["Our DFT code, r²SCAN+U single point with Bader charges (22 atoms, 160 k-points, spin-polarised): 1.9 min on 16 vCPUs (AMD EPYC)."]}}